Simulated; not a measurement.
{"formula": "CaMgSi2O6", "space_group": "C2/c", "property": "Seebeck coefficient against doping and temperature", "of": {"carriers": "electrons"}, "method": {"name": "Boltzmann equation at a constant relaxation time, on HSE06's bands with spin–orbit coupling, as our own script fitted them to its levels and r²SCAN's", "program": "The DFT code and BoltzTraP2 26.3.1", "known_error": "In our only tests with gaps over 1 eV in r²SCAN, on three oxides and TiCoSb, whose gaps reach 2.2 eV, it fell short of all 14 measured coefficients, typically by a third."}, "notes": ["BoltzTraP2 interpolated the bands from 147 k-points that symmetry leaves distinct, and misses further points near the edges by about 1 meV.", "Each mass is that of one parabolic band with as many electrons and the same conductivity or Seebeck coefficient.", "The values without an axis are for grains of all orientations side by side. In so low a symmetry the axes are the conductivity's principal ones, which are found anew at each doping and temperature.", "While one sign of carrier conducts, the coefficient depends on how the relaxation time changes with energy, and not on its length. The second set of values has scattering in proportion to the density of states, which in doped crystals missed measurements by more, nearly always falling short, and sometimes had the wrong sign.", "The highest power factor is sought among the dopings of 10¹⁷ to 10²¹ per cm³ that give the coefficient the carriers' own sign, and leave the Fermi level within 0.5 eV of the gap.", "Doping only moves the Fermi level in the static crystal's bands, which is crude at 10²¹ per cm³. Phonon drag and polarons are left out, and whether the crystal can be so doped or so heated isn't calculated.", "The remaining notes are on the crystal's structure and ground state.", "The gap in r²SCAN is typically 20 to 30% too narrow, by our tests."], "caution": "Some of these results are doubtful; see the notes after them.", "structure": {"cell": {"a": 10.012, "b": 9.699, "c": 5.505, "beta": 110.84}, "sites": [["Ca", "4e", 0, 0.107, 0.25], ["Mg", "4e", 0, 0.7601, 0.25], ["Si", "8f", 0.1996, 0.417, 0.1987], ["O", "8f", 0.1143, 0.2751, 0.1114], ["O", "8f", 0.1272, 0.096, 0.6861], ["O", "8f", 0.1547, 0.4882, 0.4315]], "relaxed_in": "r²SCAN", "starting_structure": "a calculated one from the Materials Project"}, "values": {"net_doping_per_cm3": [1e+18, 1e+19, 1e+20, 1e+21], "seebeck_coefficient_microvolt_per_K": {"300 K": [-398, -208, -66, null], "600 K": [-488, -293, -120, null], "900 K": [-542, -345, -162, null]}, "seebeck_coefficient_with_scattering_by_density_of_states_microvolt_per_K": {"300 K": [-350, -166, -43, null], "600 K": [-440, -247, -85, null], "900 K": [-493, -297, -120, null]}, "seebeck_coefficient_by_axis_microvolt_per_K": {"best conducting": {"300 K": [-398, -208, -66, null], "600 K": [-489, -293, -120, null], "900 K": [-542, -345, -162, null]}, "second": {"300 K": [-398, -208, -66, null], "600 K": [-488, -293, -120, null], "900 K": [-542, -345, -162, null]}, "third": {"300 K": [-398, -208, -66, null], "600 K": [-488, -293, -120, null], "900 K": [-542, -345, -162, null]}}, "conductivity_over_relaxation_time_1e18_per_ohm_m_s": {"300 K": [0.058, 0.58, 5.6, null], "600 K": [0.057, 0.57, 5.5, null], "900 K": [0.056, 0.55, 5.4, null]}, "conductivity_over_relaxation_time_by_axis_1e18_per_ohm_m_s": {"best conducting": {"300 K": [0.061, 0.61, 5.9, null], "600 K": [0.06, 0.6, 5.8, null], "900 K": [0.058, 0.58, 5.7, null]}, "second": {"300 K": [0.059, 0.59, 5.7, null], "600 K": [0.057, 0.57, 5.6, null], "900 K": [0.056, 0.56, 5.5, null]}, "third": {"300 K": [0.055, 0.54, 5.3, null], "600 K": [0.053, 0.53, 5.2, null], "900 K": [0.052, 0.52, 5.1, null]}}, "fermi_level_above_the_conduction_band_bottom_eV": {"300 K": [-0.05, 0.02, 0.16, null], "600 K": [-0.16, -0.04, 0.14, null], "900 K": [-0.29, -0.11, 0.12, null]}, "conductivity_mass_in_electron_masses": {"300 K": [0.48, 0.49, 0.5, null], "600 K": [0.5, 0.5, 0.51, null], "900 K": [0.51, 0.51, 0.52, null]}, "seebeck_mass_in_electron_masses": {"300 K": [0.48, 0.48, 0.49, null], "600 K": [0.48, 0.48, 0.49, null], "900 K": [0.49, 0.49, 0.49, null]}, "highest_power_factor_over_relaxation_time_1e10_W_per_m_K2_s": {"300 K": 2.9, "600 K": 8.0, "900 K": 15}, "doping_at_that_power_factor_per_cm3": {"300 K": 3e+19, "600 K": 8e+19, "900 K": 2e+20}, "seebeck_coefficient_at_that_power_factor_microvolt_per_K": {"300 K": -128, "600 K": -132, "900 K": -133}, "gap_of_these_bands_eV": 6.5}, "ground_state": {"method": "r²SCAN", "program": "dft", "energy_above_hull_meV_per_atom": 80, "magnetic_order": "none"}, "notes_on_the_results": {"notes": ["The bands are r²SCAN's, corrected by a fit to HSE06's own levels at 38 k-points. Near the edges the fit misses a point that is left out of it by about 2 meV, on average.", "The bands have a gap of 6.50 eV, against a gap of 5.37 eV in r²SCAN with spin–orbit coupling.", "Within 0.3 eV of their bottom, the conduction bands have minima at Γ (one valley).", "A null Seebeck coefficient at one doping is where the Fermi level would lie over 0.5 eV beyond the gap, which wasn't calculated.", "The remaining notes are on the crystal's structure and ground state.", "The crystal lies 80 meV per atom above another structure of this formula, a measured one (COD 1000007) in space group C2/c too but with its atoms arranged differently."]}, "run_times": {"this_property": ["r²SCAN+SOC single point with band energies, 4 runs (20 atoms, 36 k-points): from 12 s (bands at 8 k-points) to 45 s (bands at 88 k-points) on 16 vCPUs (AMD EPYC), summing to 1.8 min.", "Gaussian-process model of a hybrid's correction to the bands, 3 runs: 2 s each on 4 vCPUs (AMD EPYC), summing to 6 s.", "HSE06+SOC single point with band energies, 2 runs (20 atoms, 18 k-points, light settings): 85 s (bands at 18 k-points) and 1.7 min (bands at 12 k-points) on 16 vCPUs (AMD EPYC).", "BoltzTraP2, band interpolation and Boltzmann transport (20 atoms, 13 bands, 147 irreducible k-points): 7 s on 4 vCPUs (AMD EPYC).", "BoltzTraP2, band interpolation and search for valleys (20 atoms, 13 bands, 147 irreducible k-points): 3 s on 4 vCPUs (AMD EPYC).", "Together these used 80 vCPU-minutes."]}}